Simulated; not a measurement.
{"formula": "Mg3RhSn", "space_group": "Cmcm", "property": "optical response and colour of a metal", "method": {"name": "r²SCAN", "program": "dft", "known_error": "In our tests on 21 metals, its reflectance near 633 nm missed the measured one by 4 percentage points in the median, but by 19 to 28 in copper, TiN and AuAl₂, and in an earlier test by 38 in VN."}, "notes": ["The spectrum is that of independent particles, without local fields or spin–orbit coupling. The free electrons' damping isn't calculated, but taken as 0.1 eV. The transitions between bands are smeared by 0.1 eV, and their lifetimes, which would smooth peaks and dips, are left out.", "A reflectance is a flat surface's at normal incidence, and the colour is that of its mirror reflection in daylight. They and ε are means over polarisations. The film is free-standing and has that mean ε, and the sunlight is AM1.5G. The sphere is far smaller than the wavelength, and a value for a range is a mean over photon energy. The dip is the lowest clear local minimum from 390 to 750 nm, and its place is only rough.", "The lowest plasmon is taken as the first energy at which ε₁ rises through zero with an ε₂ under 2, or under 5 if that zero is sharp. The strongest peak of energy loss can lie far higher. Over 8 eV ε₁ often grazes zero, so the plasmon can be many eV wide, and another zero could have counted. Its energy hasn't been tested against measurement."], "structure": {"cell": {"a": 4.456, "b": 9.902, "c": 8.832}, "sites": [["Mg", "4c", 0, 0.4175, 0.25], ["Mg", "8f", 0, 0.2999, 0.5882], ["Rh", "4c", 0, 0.1429, 0.25], ["Sn", "4a", 0, 0, 0]], "relaxed_in": "r²SCAN", "starting_structure": "a calculated one from the Alexandria database"}, "values": {"unscreened_plasma_energy_of_free_electrons_eV": 4.47, "least_unscreened_plasma_energy_over_polarisations_eV": 3.69, "polarisation_of_plasmon_and_onset": "along c", "lowest_plasmon_eV": 13.55, "interband_onset_eV": null, "reflectance_percent": {"450 nm": 56, "550 nm": 53, "633 nm": 48, "650 nm": 48}, "permittivity_at_633_nm": {"ε1": 2.7, "ε2": 17}, "dip_in_reflectance": {"wavelength_nm": 650, "reflectance_percent": 48}, "interband_ε2": {"0.5 eV": 47, "0.75 eV": 29, "1 eV": 27, "1.25 eV": 23, "1.5 eV": 19, "2 eV": 17, "3 eV": 15, "5 eV": 6.5}, "colour_CIELAB": {"L*": 78, "a*": -4, "b*": -3, "C*": 5}, "sunlight_absorbed_by_an_opaque_piece_percent": 41, "daylight_through_a_10_nm_film_percent": 22, "width_of_hyperbolic_range_eV": 0.0, "absorption_of_a_small_sphere_in_water_um2_per_um3": {"400 to 700 nm": 15, "700 to 1350 nm": 6.6}, "mean_interband_ε2_from_800_to_2500_nm": 28}, "ground_state": {"method": "r²SCAN", "program": "dft", "energy_above_hull_meV_per_atom": 2, "magnetic_order": "none"}, "notes_on_the_results": {"notes": ["The free electrons' plasma energy is 4.47 eV (4.6 along a, 3.7 along b and 5.1 along c). The plasmon is given for light polarised along c, where the crystal conducts best. That polarisation's ε₁ first rises through zero at 2.05 eV, but with an ε₂ of 18 that is too damped to count as a plasmon. The lowest zero that is sharp, or has little loss, is the plasmon at 13.55 eV.", "Up to 8 eV, the mean ε₂ of the transitions between bands has a local peak of 22 at 2.4 eV. For light polarised along c, the ε₂ of the transitions between bands is already over 1 at 0.3 eV, the lowest energy that is looked at, so no onset is given. A clear window, in which it stays under 1 just above the plasmon, is looked for only where the plasmon lies under 5 eV.", "At 633 nm, by axis, ε is 3.2 + 12i along a, 6.5 + 22i along b and −1.6 + 18i along c. Depending on the polarisation, it reflects 40% along a, 51% along b and 54% along c, a contrast of 13 points by the unrounded values.", "The absorption of a small sphere of it in water has no strong, clear peak between 0.5 and 5 eV, but rises to 83 μm² per μm³ by 5 eV. The sphere's plasmon needs ε₁ near −3.5 and a small ε₂.", "From 1.43 eV to 2.04 eV, ε₁ is negative for one polarisation and positive for another, and that is the widest of several such stretches. But to count as hyperbolic it has to be larger in size than ε₂ in both, and no such range is 0.05 eV wide. Within that stretch it comes nearest at 1.70 eV, where ε is −4.1 + 12i along a, 5.9 + 18i along b and −5.6 + 22i along c."]}, "run_times": {"this_property": ["r²SCAN single point with independent-particle optics (10 atoms, 400 k-points, 67 empty bands): 32 min on 4 vCPUs (AMD EPYC)."]}}